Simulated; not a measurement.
{"formula": "Fe4Ni2GeSi", "space_group": "P-4m2", "property": "magnetic ground state among collinear orders", "method": {"name": "r²SCAN", "program": "dft", "known_error": "On metals of V to Ni other than oxides and halides in our tests, it told rightly whether a magnet has a net moment or is an antiferromagnet in 82 of 96, made strong magnets' net moments 14% too large on average, and gave moments to 13 of 22 that have no magnetic order. Its competing phases and elements may have used any of our builds. Put on one zero, their energies agreed within 0.13 meV per atom in nine of ten, but about one magnetic run in fifty ended in another state."}, "notes": ["The moments are spins alone, and a site's is that within a sphere whose radius is about 0.4 of its atom's shortest bond.", "A label such as Fe1 counts that element's sites, in the structure's order.", "Moments that are too large can reverse the polarisation's sign, as they do in iron.", "r²SCAN puts the magnetic metals Cr, Fe and Co too low in energy beside many of their compounds, so one that has been made can seem unstable, most of all where that element is among its competing phases.", "In our tests r²SCAN made most magnetic metals' net moments too large, a few by over half. A weak moment can be several times too large, and even a large one may not be real."], "caution": "Some of these results are doubtful; see the notes after them.", "structure": {"cell": {"a": 4.008, "c": 5.694}, "sites": [["Fe", "1a", 0, 0, 0], ["Fe", "1c", 0.5, 0.5, 0.5], ["Fe", "2g", 0, 0.5, 0.2548], ["Ni", "2g", 0, 0.5, 0.7432], ["Ge", "1b", 0.5, 0.5, 0], ["Si", "1d", 0, 0, 0.5]], "relaxed_in": "r²SCAN", "starting_structure": "a calculated one from the Open Quantum Materials Database"}, "values": {"magnetic_order": "ferromagnetic", "kind_of_order_is_decided_in_this_method": true, "net_moment_μB_per_formula_unit": 10.93, "magnetisation_T": 1.39, "site_moments_μB": {"Fe1": 2.93, "Fe2": 2.89, "Fe3": 2.15, "Ni": 0.56}, "spin_polarisation_at_fermi_level_percent": -20, "list_of_orders": [{"order": "parallel spins", "energy_meV_per_magnetic_atom": 0}, {"order": "spins opposed in none of the Fe2–Fe3 pairs at 2.44 Å, half of the Fe1–Fe3 pairs at 2.47 Å and half at 4.69 Å", "energy_meV_per_magnetic_atom": 72}, {"order": "spins opposed in half of the Fe2–Fe3 pairs at 2.44 Å, none of the Fe1–Fe3 pairs at 2.47 Å and all at 4.69 Å", "energy_meV_per_magnetic_atom": 72}, {"order": "spins opposed in all of the Fe2–Fe3 pairs at 2.44 Å, none of the Fe1–Fe3 pairs at 2.47 Å and none at 4.69 Å", "energy_meV_per_magnetic_atom": 134}]}, "ground_state": {"method": "r²SCAN", "program": "dft", "energy_above_hull_meV_per_atom": 29}, "notes_on_the_results": {"notes": ["By their coarse meshes of k-points, the list's energies can be several meV off.", "The polarisation is averaged over about 0.1 eV, and is negative since it favours the minority spin.", "This is the lowest state found from 19 collinear starts. The list's distances and energies, per Fe or Ni atom, are from rougher runs with fewer k-points, on the structure relaxed from parallel spins. With the two compared states relaxed and with the full k-points, the best other state (spins opposed in 1/4 of the Fe2–Fe3 pairs at 2.44 Å, 1/4 of Fe1–Fe3 at 2.47 Å and 3/4 at 4.69 Å) lies 69 meV per Fe or Ni atom higher. The list leaves out further states, from +74 up.", "It isn't a half-metal: the minority spin has a gap of 0.17 eV, but the Fermi level lies 0.26 eV above it."]}}